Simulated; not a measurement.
{"formula": "YScGa2", "space_group": "Amm2", "property": "orbital make-up of the electronic states", "method": {"name": "r²SCAN, with Löwdin's projections of the states", "program": "our DFT code", "known_error": "In our tests on 61 crystals, our DFT code and VASP agreed within 0.05 eV on a centre and 1 point on a share nine times in ten, but another choice of orbitals often changes a share by 10 to 60% of itself, and typically moves a centre by 0.1 eV, or by 0.3 for an early metal's d and 0.7 for a metal's p."}, "notes": ["Our DFT code projects the states on free atoms' orbitals, made orthogonal by Löwdin's method, and our own script averages over energy, so counts and shares are approximate.", "A shell's centre is the mean energy of the middle 80% of its filled states, over all its element's atoms, and its marks are the means around their 10% and 90% points. Its count includes its share of the bonds, so a formally empty shell has one too.", "Energies are from the Fermi level, and states are counted down to −17 eV. A shell may have gaps between its marks, so its centre is a mean and needn't be a level. Weight in a distant band can pull a mark far out, and the centre too.", "Densities of states are of both spins, and are converged to about 5%, except beside narrow peaks and in dips. Those at the Fermi level are averaged over about 0.1 eV, so beside a steep edge they take in its tail.", "The rest of the states lies in shells that aren't named, such as most elements' outer s, or in no orbital, as between the atoms. Most metals' empty p shells aren't projected on, so their neighbours' counts and shares take in part of that weight.", "The d shells of Y and Sc are wide enough to take in part of the neighbours' states, so their weight in the filled states and at the Fermi level can be too high."], "caution": "The crystal's structure or ground state is in some doubt; see the notes after the results.", "values": {"filled_shells": {"Y 4d": {"electrons_per_atom": 2.0, "centre_eV": -1.76, "lower_mark_eV": -5.9, "upper_mark_eV": -0.3}, "Sc 3d": {"electrons_per_atom": 1.6, "centre_eV": -1.23, "lower_mark_eV": -4.7, "upper_mark_eV": -0.2}, "Ga 4s": {"electrons_per_atom": 1.1, "centre_eV": -6.31, "lower_mark_eV": -8.5, "upper_mark_eV": -3.1}, "Ga 4p": {"electrons_per_atom": 2.5, "centre_eV": -2.01, "lower_mark_eV": -5.9, "upper_mark_eV": -0.6}}, "states_at_the_fermi_level_per_eV_per_atom": 0.61, "mean_states_per_eV_per_atom_in_ranges_from_the_fermi_level": {"−1.5 to 0 eV": 0.81, "−0.3 to 0 eV": 0.56, "0 to 0.3 eV": 0.67, "0 to 1.5 eV": 0.62}, "shares_at_the_fermi_level_percent": {"Sc 3d": 41, "Y 4d": 33, "Ga 4p": 21, "Ga 4s": 1, "the rest": 4}, "states_at_the_fermi_level_per_eV_per_atom_of_its_element": {"Y 4d": 0.8, "Sc 3d": 1.01, "Ga 4s": 0.009, "Ga 4p": 0.26}}, "structure": {"cell": {"a": 3.981, "b": 4.186, "c": 10.551}, "sites": [["Y", "2a", 0, 0, 0], ["Sc", "2b", 0.5, 0, 0.2762], ["Ga", "2a", 0, 0, 0.7199], ["Ga", "2b", 0.5, 0, 0.5676]], "relaxed_in": "r²SCAN", "starting_structure": "a calculated one from the Open Quantum Materials Database"}, "ground_state": {"method": "r²SCAN", "program": "our DFT code", "energy_above_hull_meV_per_atom": 31, "magnetic_order": "ferromagnetic", "kind_of_order_is_decided_in_this_method": false}, "notes_on_the_results": {"notes": ["Within 1.5 eV of the Fermi level the density of states, per eV and atom and averaged over about 0.1 eV, is highest (1.23) at −0.75 eV. It stays above half of that from −1.33 to −0.43 eV. Within 1.5 eV of the Fermi level it is lowest (0.45) at the lower end of that range.", "The remaining notes are on the crystal's structure and ground state.", "The magnetic order is undecided, since a rougher run with opposed spins, which are slight within the atomic spheres, ended near or below parallel spins and wasn't followed up. DFT often gives a metal weak moments that the real one lacks, so this one's may not be real."]}, "run_times": {"this_property": ["Our DFT code, r²SCAN single point with density of states (4 atoms, 9×9×9 k-mesh, 17×17×17 k-mesh for the density of states, spin-polarised): 27 s on 16 vCPUs (AMD EPYC)."]}}